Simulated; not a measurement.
{"formula": "Ag4MnTe4", "space_group": "I-42m", "property": "magnetic moments under pressure", "method": {"name": "r²SCAN+rVV10, from cells of slightly less and more volume with the shape and atoms relaxed, at 0 K", "program": "dft", "known_error": "In our tests of r²SCAN on three strongly magnetic metals, the net moment's fall with pressure was within 12% of the measured one in two of them, but three times too small in YFe₂, and in 29 crystals whose d ln m/d ln V was 1 or more, another meta-GGA found no magnetic order in half, and typically differed by a factor of two in the rest."}, "notes": ["The values leave out spin–orbit coupling.", "The remaining notes are on the crystal's structure and ground state.", "r²SCAN+rVV10 can give a metal moments that are too large, or that the real one lacks, and can choose the wrong order."], "caution": "The crystal's structure or ground state is in some doubt; see the notes after the results.", "structure": {"cell": {"a": 6.289, "c": 12.904}, "sites": [["Ag", "4c", 0, 0.5, 0], ["Ag", "4e", 0, 0, 0.2416], ["Mn", "2a", 0, 0, 0], ["Te", "8i", 0.2543, 0.2543, 0.1244]], "relaxed_in": "r²SCAN+rVV10", "starting_structure": "a calculated one from the Alexandria database"}, "values": {"log_moment_slope_with_log_volume": 0.2, "hydrostatic_bulk_modulus_GPa": 44.6}, "ground_state": {"method": "r²SCAN+rVV10", "program": "dft", "energy_above_hull_meV_per_atom": 108, "magnetic_order": "antiferromagnetic", "kind_of_order_is_decided_in_this_method": false}, "notes_on_the_results": {"notes": ["With 2% less and more volume (steps of 0.02 in ln V), and the shape and atoms relaxed, in the same magnetic order, the pressure changes by +0.93 and −0.85 GPa, which is a bulk modulus of 44.6 GPa. Each 1% of volume changes a by 0.45% and c by 0.10%.", "The integral of the spin density's size, which is 0.56 μB per atom, changes by −0.39% when squeezed and by +0.40% when stretched, so d ln m/d ln V is 0.20.", "The remaining notes are on the crystal's structure and ground state.", "The magnetic order is undecided, since the lowest states are too close to rank with confidence.", "In its magnetic order, a distortion strains the crystal by up to 0.3% and shifts atoms by up to 0.03 Å, which is averaged out in the structure that is given."]}, "run_times": {"this_property": ["r²SCAN+rVV10 relaxation in a fixed cell, 8 runs (18 atoms, 192 k-points, spin-polarised): from 69 s (1 step) to 2.5 min (4 steps) on 16 vCPUs, summing to 16 min."]}}